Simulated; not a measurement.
{"material": "amorphous SiO₂/largely crystalline HfO₂ with an oxide layer of 50% La and 50% U", "family": "dipole layers between amorphous silica and largely crystalline hafnia", "design": {"dopant": "U", "codopant": "La", "share": 50}, "added_cations_1e14_per_cm2": {"La": 3.63, "U": 3.63}, "method": "Learned potentials made this structure. NEP89 quenched the two films, and PET-MAD relaxed them, and then, with every mass set to 25 u, melted the middle of the stack at 5000 K, held it at 3200 K for 4.5 ps, cooled it to 1400 K in 9 ps and then to 100 K, and relaxed it. r²SCAN at 500 eV (PAW, Γ point, dipole correction) then relaxed it for up to 12 steps, towards 0.12 eV/Å. Atoms tagged 0 stayed where the potentials put them, and those tagged 2 moved as one body. The undoped stacks' and crystalline oxides' values were calculated beforehand in the DFT code, with the same PAW files. A threshold shift is the vacuum step of a blank, which is the same stack with a layer of HfO₂, less this stack's.", "check_against_measurements": "This method missed its check: for six elements, differences between mean shifts were 0.32 V off, where 0.25 was allowed and predicting no change gives 0.44. That supports a large change's direction, and not its size. The other quantities are unchecked. No measured shift was compared for U.", "limits": "There is no silicon channel, gate metal or fixed charge, and the layer was put at the interface by hand. The potentials have no explicit long-range electrostatics. PET-MAD's energies favour large dipoles more than r²SCAN's do, so it probably exaggerates differences between layers. The slab's free faces can set its gap. The melt's height is fixed by an assumed volume for each oxide, which the added thickness mostly repeats.", "note": "This is one small glass. Its step scatters from glass to glass by 0.6 to 1.2 V, depending on the layer, so only the mean of many is a prediction. A state's shares are as the DFT code divides it among the atoms, and another division would give other shares.", "zero_of_the_shifts": "The blank only adds HfO₂ to HfO₂, which should shift nothing, yet its vacuum step lies 0.26 ± 0.05 V from that of the stack with no layer, for an unknown cause. So the zero of these shifts is unsure by about that much, and those from the blank were mostly more negative than the measured ones.", "threshold_shift_of_all_cells_V": {"mean": -0.339, "standard_error": 0.064, "cells": 125, "mean_from_the_stack_with_no_layer": -0.081}, "r2SCAN": {"vacuum_step_hafnia_less_silica_eV": -1.084, "slab_gap_eV": 1.833, "highest_filled_state_shares": {"O": 0.95, "Si": 0.0, "Hf": 0.04, "La": 0.0, "U": 0.0}, "lowest_empty_state_shares": {"O": 0.1, "Si": 0.0, "Hf": 0.0, "La": 0.0, "U": 0.9}, "threshold_shift_V": -0.211, "largest_force_left_eV_per_angstrom": 0.581, "dopants": {"La": {"effective_coordination_number": 5.65, "oxygen_bond_angstrom": 2.42, "share_of_its_oxygens_on_Si": 0.14, "share_of_its_oxygens_on_Hf": 0.55}, "U": {"effective_coordination_number": 4.54, "oxygen_bond_angstrom": 2.012, "share_of_its_oxygens_on_Si": 0.06, "share_of_its_oxygens_on_Hf": 0.44}}, "Si_O_Si_bridges": 45, "oxygens_on_one_Si": 6, "O_O_bonds": 0}, "structure_from_the_learned_potentials": {"cell_angstrom": [10.5, 10.5, 30.0], "elements": "O O Si O O O O Si O O O Si O O O Si O Si Si O O O O O O O Si O Si Si O O O Si O O Si O Si O Si O O O O Si O O Si O Si O O O O Si O O Si O O Si Si O O Si Si O Si Si O O O O Hf O O O O O O O O O Hf Hf O Hf Hf O O Hf O Hf O O O Hf O Hf Hf O O O O O O Hf Hf O O O Hf Hf O O Hf O Hf O O Hf O O O Hf O O O O Hf Hf O Hf O O O Hf O O O O Hf Hf O O La O O O O U O O O O O U O O O La O O La O U O La U", "tags": "10001001100001100100101100100110101011111001100111110011100001001111001122121112221222121112211211212121222122111212121122221221111222112111212111111111111111111111111111", "positions_angstrom": [[6.423, 8.954, 9.893], [10.329, 9.98, 5.418], [3.38, 1.358, 6.121], [6.757, 5.049, 8.314], [0.602, 9.569, 10.045], [6.169, 8.656, 5.617], [4.841, 9.188, 7.8], [3.512, 9.019, 11.682], [3.825, 10.485, 12.428], [3.032, 5.545, 5.192], [8.821, 7.913, 5.493], [7.364, 7.682, 6.161], [7.902, 3.769, 6.346], [8.316, 7.08, 10.119], [0.165, 10.255, 12.815], [0.332, 0.782, 6.236], [10.494, 8.426, 7.526], [4.326, 2.023, 9.07], [10.331, 9.633, 8.615], [9.469, 2.91, 8.342], [9.017, 4.156, 10.628], [4.723, 3.605, 8.942], [5.34, 6.024, 10.284], [5.469, 0.856, 9.251], [10.488, 4.592, 6.637], [1.016, 7.548, 5.227], [10.195, 3.558, 9.67], [3.54, 8.05, 5.855], [9.413, 3.357, 6.781], [5.496, 6.572, 11.84], [9.121, 5.878, 12.71], [0.295, 0.471, 7.839], [0.539, 2.614, 10.696], [10.304, 8.426, 5.896], [4.428, 7.758, 12.153], [1.853, 0.997, 5.8], [0.462, 9.19, 11.636], [5.22, 5.185, 12.667], [3.596, 1.562, 11.983], [2.998, 7.093, 20.381], [0.978, 3.041, 12.221], [9.912, 2.078, 5.914], [6.963, 6.157, 5.857], [6.508, 3.684, 10.594], [0.754, 4.671, 9.102], [3.625, 4.202, 5.958], [1.872, 6.428, 7.358], [1.971, 8.591, 11.91], [7.773, 8.337, 9.238], [3.853, 9.36, 10.138], [5.804, 4.653, 9.538], [2.239, 2.103, 12.655], [3.558, 1.579, 7.728], [3.666, 2.724, 5.269], [3.43, 1.844, 10.407], [5.16, 9.746, 9.266], [3.157, 1.904, 15.304], [4.324, 0.111, 5.654], [2.386, 6.914, 5.874], [5.187, 4.408, 6.326], [7.48, 7.823, 7.76], [8.536, 7.035, 11.759], [4.714, 9.126, 6.198], [2.556, 3.998, 7.182], [0.849, 7.338, 14.284], [7.864, 3.222, 11.313], [5.711, 3.721, 13.136], [4.885, 2.379, 12.582], [6.7, 4.818, 6.703], [1.29, 4.928, 7.594], [7.328, 3.472, 12.892], [8.778, 9.594, 9.081], [6.471, 5.731, 24.743], [1.221, 8.485, 22.983], [2.951, 3.474, 19.254], [1.212, 5.757, 22.791], [4.503, 10.319, 16.384], [9.998, 1.842, 21.011], [10.421, 3.562, 17.469], [4.725, 8.486, 22.971], [4.723, 0.511, 22.786], [6.471, 0.48, 24.739], [4.83, 9.566, 19.145], [2.968, 5.732, 24.737], [9.973, 9.604, 23.28], [8.219, 1.768, 24.376], [8.227, 7.256, 18.972], [8.22, 7.016, 24.373], [4.623, 5.918, 20.707], [9.541, 8.562, 17.137], [1.374, 4.622, 12.291], [4.721, 1.769, 24.37], [4.719, 3.235, 22.98], [10.014, 3.282, 19.48], [6.47, 4.66, 21.129], [9.97, 8.169, 24.808], [6.698, 5.538, 16.762], [8.286, 0.761, 20.655], [6.468, 8.172, 24.795], [1.188, 6.146, 20.657], [4.72, 7.021, 24.364], [0.79, 7.104, 18.62], [6.468, 2.922, 24.804], [2.844, 6.378, 17.141], [1.216, 3.232, 22.98], [9.968, 5.727, 24.743], [8.227, 8.481, 22.983], [6.62, 8.674, 19.323], [9.966, 4.351, 23.273], [9.967, 2.92, 24.801], [2.945, 10.231, 21.146], [3.01, 4.502, 21.123], [8.218, 5.925, 20.646], [2.967, 4.353, 23.273], [1.438, 2.134, 19.446], [2.974, 8.171, 24.794], [1.111, 0.532, 20.648], [9.974, 0.479, 24.752], [1.054, 5.388, 17.254], [2.619, 3.834, 17.272], [2.968, 2.921, 24.8], [2.974, 9.604, 23.269], [8.226, 0.506, 22.795], [4.722, 5.756, 22.788], [9.981, 4.639, 21.16], [1.219, 1.768, 24.372], [2.975, 0.48, 24.737], [1.673, 9.484, 15.989], [4.226, 2.0, 19.548], [6.5, 1.699, 20.767], [0.344, 5.555, 13.686], [6.471, 4.353, 23.274], [8.217, 3.228, 22.98], [1.218, 7.018, 24.372], [1.219, 4.733, 19.256], [1.065, 9.799, 19.022], [8.218, 5.756, 22.791], [9.934, 8.572, 19.247], [9.956, 7.188, 20.83], [9.972, 9.795, 21.092], [1.216, 0.509, 22.791], [8.442, 4.65, 19.177], [6.477, 9.604, 23.269], [4.823, 0.455, 20.658], [5.383, 3.563, 14.701], [8.239, 9.847, 19.175], [6.532, 3.274, 19.087], [6.531, 9.732, 21.142], [5.132, 3.113, 17.086], [10.348, 2.838, 13.393], [4.567, 4.907, 18.964], [4.541, 4.882, 16.445], [9.6, 6.064, 16.322], [8.26, 1.692, 11.278], [1.06, 4.659, 15.293], [6.733, 0.997, 14.919], [8.781, 8.51, 14.671], [4.941, 1.346, 15.377], [4.523, 6.201, 15.245], [6.253, 7.094, 20.491], [6.961, 7.168, 12.24], [2.859, 8.538, 18.053], [8.487, 2.02, 19.028], [6.557, 8.24, 17.229], [8.72, 1.029, 13.372], [9.92, 0.556, 15.392], [8.023, 7.094, 16.694], [9.688, 8.193, 11.856], [0.877, 2.355, 15.838], [0.036, 9.076, 15.152]]}, "structure_after_r2SCAN": {"cell_angstrom": [10.5, 10.5, 30.0], "elements": "O O Si O O O O Si O O O Si O O O Si O Si Si O O O O O O O Si O Si Si O O O Si O O Si O Si O Si O O O O Si O O Si O Si O O O O Si O O Si O O Si Si O O Si Si O Si Si O O O O Hf O O O O O O O O O Hf Hf O Hf Hf O O Hf O Hf O O O Hf O Hf Hf O O O O O O Hf Hf O O O Hf Hf O O Hf O Hf O O Hf O O O Hf O O O O Hf Hf O Hf O O O Hf O O O O Hf Hf O O La O O O O U O O O O O U O O O La O O La O U O La U", "tags": "10001001100001100100101100100110101011111001100111110011100001001111001122121112221222121112211211212121222122111212121122221221111222112111212111111111111111111111111111", "positions_angstrom": [[6.46, 8.954, 9.892], [10.329, 9.98, 5.418], [3.38, 1.358, 6.121], [6.757, 5.049, 8.314], [0.673, 9.55, 9.992], [6.169, 8.656, 5.617], [4.841, 9.188, 7.8], [3.59, 8.998, 11.663], [3.849, 10.467, 12.425], [3.032, 5.545, 5.192], [8.821, 7.913, 5.493], [7.364, 7.682, 6.161], [7.902, 3.769, 6.346], [8.429, 7.102, 10.081], [0.452, 10.256, 12.749], [0.332, 0.782, 6.236], [10.494, 8.426, 7.526], [4.337, 2.018, 9.064], [10.331, 9.633, 8.615], [9.469, 2.91, 8.342], [9.047, 4.151, 10.638], [4.723, 3.605, 8.942], [5.377, 6.016, 10.286], [5.501, 0.864, 9.226], [10.488, 4.592, 6.637], [1.016, 7.548, 5.227], [10.213, 3.55, 9.668], [3.54, 8.05, 5.855], [9.413, 3.357, 6.781], [5.579, 6.562, 11.83], [9.385, 5.955, 12.634], [0.295, 0.471, 7.839], [0.584, 2.596, 10.682], [10.304, 8.426, 5.896], [4.562, 7.792, 12.161], [1.853, 0.997, 5.8], [0.586, 9.159, 11.57], [5.22, 5.2, 12.667], [3.662, 1.544, 11.983], [3.877, 6.81, 20.287], [1.067, 3.068, 12.178], [9.912, 2.078, 5.914], [6.963, 6.157, 5.857], [6.538, 3.661, 10.574], [0.768, 4.666, 9.103], [3.625, 4.202, 5.958], [1.872, 6.428, 7.358], [2.066, 8.493, 11.81], [7.81, 8.34, 9.228], [3.912, 9.372, 10.132], [5.818, 4.64, 9.538], [2.335, 2.136, 12.701], [3.558, 1.579, 7.728], [3.666, 2.724, 5.269], [3.452, 1.823, 10.411], [5.206, 9.751, 9.25], [3.512, 1.519, 15.591], [4.324, 0.111, 5.654], [2.386, 6.914, 5.874], [5.187, 4.408, 6.326], [7.48, 7.823, 7.76], [8.669, 7.053, 11.722], [4.714, 9.126, 6.198], [2.556, 3.998, 7.182], [1.185, 7.301, 14.173], [7.888, 3.231, 11.329], [5.729, 3.73, 13.101], [4.972, 2.351, 12.536], [6.7, 4.818, 6.703], [1.29, 4.928, 7.594], [7.352, 3.544, 12.883], [8.788, 9.622, 9.085], [7.373, 5.476, 24.591], [2.123, 8.23, 22.831], [3.835, 3.229, 19.139], [2.115, 5.502, 22.639], [5.072, 10.034, 16.266], [10.896, 1.585, 20.883], [11.32, 3.465, 17.334], [5.627, 8.232, 22.819], [5.626, 0.257, 22.634], [7.373, 0.226, 24.587], [5.693, 9.345, 19.004], [3.871, 5.478, 24.585], [10.876, 9.35, 23.128], [9.121, 1.513, 24.224], [9.013, 6.961, 18.749], [9.122, 6.762, 24.221], [5.514, 5.672, 20.585], [10.256, 8.139, 16.908], [1.456, 4.62, 12.256], [5.623, 1.515, 24.218], [5.622, 2.981, 22.828], [10.926, 3.037, 19.363], [7.352, 4.401, 20.952], [10.873, 7.915, 24.656], [7.509, 5.098, 17.192], [9.195, 0.494, 20.484], [7.371, 7.917, 24.643], [2.083, 5.897, 20.552], [5.623, 6.767, 24.212], [1.676, 6.872, 18.274], [7.371, 2.667, 24.652], [3.867, 6.296, 16.779], [2.119, 2.978, 22.828], [10.87, 5.473, 24.591], [9.129, 8.227, 22.831], [7.474, 8.425, 19.236], [10.868, 4.097, 23.121], [10.87, 2.665, 24.649], [3.826, 9.995, 20.987], [3.933, 4.211, 20.981], [9.07, 5.649, 20.481], [3.869, 4.098, 23.121], [2.331, 1.892, 19.302], [3.876, 7.916, 24.642], [1.987, 0.262, 20.492], [10.876, 0.224, 24.6], [2.038, 5.183, 17.108], [3.573, 3.786, 17.133], [3.87, 2.666, 24.648], [3.876, 9.349, 23.117], [9.128, 0.251, 22.643], [5.624, 5.502, 22.636], [10.906, 4.387, 21.028], [2.121, 1.513, 24.22], [3.877, 0.225, 24.585], [2.104, 9.465, 15.797], [5.115, 1.777, 19.428], [7.416, 1.43, 20.561], [0.525, 5.54, 13.773], [7.373, 4.098, 23.122], [9.119, 2.974, 22.828], [2.12, 6.764, 24.22], [2.143, 4.522, 19.131], [1.903, 9.553, 18.833], [9.12, 5.501, 22.639], [10.796, 8.275, 19.006], [10.844, 6.918, 20.566], [10.867, 9.519, 20.92], [2.118, 0.255, 22.639], [9.358, 4.358, 19.073], [7.379, 9.35, 23.117], [5.706, 0.223, 20.513], [5.35, 3.526, 14.654], [9.117, 9.555, 19.004], [7.446, 2.994, 18.845], [7.42, 9.489, 20.998], [5.999, 2.756, 16.898], [10.471, 2.831, 13.384], [5.419, 4.685, 18.809], [5.436, 4.84, 16.479], [9.803, 5.653, 15.691], [8.287, 1.702, 11.306], [1.714, 4.669, 15.151], [7.087, 0.906, 14.827], [9.121, 8.464, 14.654], [5.327, 1.24, 15.377], [6.228, 6.129, 15.345], [7.136, 6.849, 20.404], [7.079, 7.089, 12.19], [3.721, 8.57, 17.668], [9.446, 1.737, 18.85], [7.199, 7.988, 17.162], [8.933, 0.896, 13.285], [10.272, 0.518, 15.287], [8.528, 6.81, 16.489], [9.696, 8.339, 11.826], [1.302, 2.305, 15.464], [0.422, 9.058, 15.035]]}, "run_times": ["melt and quench of 2 cells with the learned potential PET-MAD, 64 runs (170 atoms): 2,102 to 7,234 s each on 4 vCPUs (AMD EPYC, Intel Xeon).", "r²SCAN relaxation, 128 runs (170 atoms): 391 to 4,549 s each on 16 vCPUs (AMD EPYC, Intel Xeon).", "HSE06 single point, 4 runs (170 atoms): 601 to 2,364 s each on 16 vCPUs (AMD EPYC, Intel Xeon)."]}